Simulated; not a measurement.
{"formula": "Ba2ZrTiO6", "space_group": "Fm-3m", "property": "point defect", "of": {"defect": "Al on Ti's site"}, "method": {"name": "r²SCAN supercell at one k-point, searched from several starting structures in PBEsol, relaxed in VASP, given its energies by single points in our DFT code, corrected for its size, and set against HSE06's band edges", "program": "VASP 6.6.1 for the supercells' structures, with our DFT code for their energies, our DFT code for the band edges and the permittivity, and pydefect 0.10.1 for the correction", "known_error": "Twenty-four acceptors' levels were 0.26 eV from measured ones on average, and mostly too deep, and localised holes were up to 0.8 eV too deep; formation energies were 0.5 eV off for Schottky and Frenkel pairs, nearly all in halides, and a like calculation of neutral oxygen vacancies was 0.8 eV off. All those tests but the oxygen vacancies' had VASP's energies for the supercells, and not our DFT code's. The cells weren't relaxed again in our DFT code, which would usually change the energies only slightly. A capture's relaxation and emission peak are more sensitive to that."}, "notes": ["Charges from +3 to −1 were calculated, in a supercell of 60 atoms whose images lie 10.0 Å apart. There, at one mean-value k-point, away from Γ, VASP relaxed twelve defect structures with PBEsol, and then, with r²SCAN, the best at each charge that the defect held. A relaxation stops, often at its first step in the second functional, once it is predicted to gain under 4 meV more in the first or 8 meV in the second, and that gain is counted. One that runs out of steps may have up to 50 meV left. The size correction (after Kumagai and Oba) uses a static permittivity of 130.", "The remaining notes are on the crystal's structure and ground state.", "The gap in r²SCAN is typically 20 to 30% too narrow, by our tests."], "caution": "Some of these results are doubtful; see the notes after them.", "structure": {"cell": {"a": 8.191}, "sites": [["Ba", "8c", 0.25, 0.25, 0.25], ["Zr", "4a", 0, 0, 0], ["Ti", "4b", 0.5, 0.5, 0.5], ["O", "24e", 0.2573, 0, 0]], "relaxed_in": "r²SCAN", "starting_structure": "a calculated one from the Open Quantum Materials Database"}, "values": {"host_band_gap_eV": 3.87, "stable_charges": [1, 0, -1], "transition_levels": [{"charges": "+1/0", "above_valence_band_eV": null, "below_conduction_band_eV": null}, {"charges": "0/-1", "above_valence_band_eV": 0.6, "below_conduction_band_eV": 3.27, "kind": "hole localised at the defect"}], "formation_energy_with_fermi_level_at_valence_band_top_eV": {"+1": null, "0": 1.65, "-1": 2.25}, "formation_energy_with_fermi_level_in_mid_gap_eV": 0.32, "growth_for_these_energies": {"favours_the_defect": "most", "chemical_potentials_from_elements_at_0_K_eV": {"Al": -7.01, "Ti": -8.88}, "in_equilibrium_with": ["O₂ gas at 1000 K and 1 bar", "solid BaZrO₃ from the Materials Project", "solid BaAl₂O₄ from the Materials Project", "solid Ba₂TiO₄ from the Materials Project"]}, "unpaired_electrons": {"+1": null, "0": 1, "-1": 0}, "capture_of_a_carrier": {"charge_before": 0, "captures": "electron", "zero_phonon_line_eV": 3.26, "relaxation_energy_eV": 0.98, "mean_phonon_energy_meV": 56, "huang_rhys_factor": 17.3, "classical_barrier_to_nonradiative_capture_eV": 1.34, "emission_peak_if_radiative_eV": 2.29, "emission_width_at_300_K_eV": 0.62}}, "ground_state": {"method": "r²SCAN", "program": "our DFT code", "energy_above_hull_meV_per_atom": 1, "magnetic_order": "none"}, "notes_on_the_results": {"notes": ["Aligned by the mean electrostatic potential, HSE06's valence-band top lies 0.72 eV below r²SCAN's, and its conduction-band bottom 0.39 eV above r²SCAN's, whose gap is 2.76 eV with the supercell's settings. Unless it is said below, a deep level stays put while those edges move, so its depth changes by that edge's shift.", "The formation energies and levels are from single points in our DFT code with r²SCAN, at the same k-point, on the structures that VASP relaxed: the perfect cell's and the defect's at charges of +2, +1, 0 and −1, and also as the trapped hole distorts it. The elements' energies are our DFT code's too, as the chemical potentials are. The structures, the spins, the orbitals that decide which states count and the relaxation that follows a capture are VASP's. So are r²SCAN's own gap and band edges above, and the energy by which the perfect crystal traps a carrier, which therefore compares only roughly with the energies here.", "The level (+1/0) isn't settled, since if the localised hole comes out too deep, it comes out too near the valence band. At the level (0/−1) the hole is localised on a single O (one with 1 Al, 4 Ba and 1 Zr neighbours). Its energy is taken from the orbital that it empties, in the distorted cell with that orbital filled, since r²SCAN would spread it out, and moves with the valence-band top from r²SCAN to HSE06.", "At a charge of −1, it has 6 O at 1.98 Å, where Ti had 6 O at 1.99 Å. At a charge of +1, it has 6 O at 1.82 to 2.01 Å, where Ti had 6 O at 1.99 Å, and lies 0.3 Å off the site. At a charge of 0 the defect has the localised hole. 64% of its orbital is on one O, with 17% in all on two more O nearby. The first O's bond to Al, of 1.98 Å, shortens by 0.03 Å, its bond to Zr, of 2.07 Å, lengthens by 0.24 Å, and its 4 bonds to Ba, of 2.88 Å, lengthen by 0.04 Å.", "At a charge of 0 the defect can capture an electron from the conduction-band bottom, which frees 3.26 eV. The atoms then move, by 1.9 amu^½ Å in mass-weighted distance, and give 0.98 eV to phonons, so the emission peaks at 2.29 eV. Of that relaxation, 0.38 eV is the correction for the cell's size, mostly for the ions' polarisation beyond it. The motion and its forces are only those within the cell. By the forces that set off that motion, the phonons' mean energy is 56 meV, and so the Huang–Rhys factor is 17. That makes the band 0.55 eV wide at half its height in the cold, and 0.62 eV at 300 K. The two states' parabolas cross 1.3 eV up, which is the classical barrier to capture without light. Any error in HSE06's gap passes into these energies. Stiff modes rule the phonons' mean energy, so the Huang–Rhys factor is a lower bound. In our tests in GaN, this method's emission peaks were 0.15 to 0.9 eV too low.", "By this method a hole also traps itself in the perfect crystal, by 0.27 eV, so no more than the rest of its depth binds it to the defect.", "O₂ is taken as no richer than at 1000 K and 1 bar, and all else is at 0 K. With the Fermi level less than 1.62 eV below the conduction-band bottom its energy is below zero, so it would form until it had pushed the Fermi level back.", "The charge 0 is stable by only 0.05 eV, which is within this method's error, so it may not be stable at all. This Al has no valence electron left to give once the defect's charge is −1, so at +1 the further holes are on the host's atoms, some of which may have formed a new bond. Only the nearest neighbours are listed, so longer bonds may be left out. In such a compound of Ti, HSE06's gap may be too wide as well as too narrow, and the levels' depths err with it. The edges' error also passes into the formation energies of charged states, and of those with a shallow or localised carrier.", "With two or more holes, this defect may have a lower structure than the search found, since two O atoms can then bond, and not every pair was tried. So the values that this is likeliest to change aren't given, and the others are for the structures that were found."]}, "run_times": {"this_property": ["Our DFT code, r²SCAN single point, 7 runs: from 6 s (10 atoms, 4×4×4 k-mesh) to 61 s (60 atoms, 1 k-point, spin-polarised) on 4 vCPUs, summing to 4.3 min.", "Our DFT code, HSE06 single point (10 atoms, 4×4×4 k-mesh): 10 s on 16 vCPUs (AMD EPYC).", "Our DFT code, r²SCAN single point with band energies, 2 runs (10 atoms, 5×5×5 k-mesh): 5 s (bands at 4 k-points) and 7 s (bands at 16 k-points) on 4 vCPUs.", "Our DFT code, r²SCAN DFPT Γ-point phonons, permittivity and Born charges with their ground state (10 atoms, 5×5×5 k-mesh, further k-points of its own for the field's response): 14 s on 16 vCPUs (AMD EPYC).", "pydefect, finite-size charge corrections, 19 runs: 2 to 6 s each on 4 vCPUs, summing to 57 s.", "Its runs, timed or not, include those on the perfect crystal, and any on an element, but not those behind its hull of competing phases."]}}